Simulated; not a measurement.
{"formula": "Y2Co2Zn", "space_group": "Immm", "property": "relaxed structure and formation energy", "method": {"name": "r²SCAN", "program": "dft", "known_error": "On magnetic metals in our tests, it missed measured formation enthalpies by 0.08 eV per atom and volumes by 2% on average. Its competing phases and elements may have used any of our builds. Put on one zero, their energies agreed within 0.13 meV per atom in nine of ten, but about one magnetic run in fifty ended in another state."}, "notes": ["A learned potential took the relaxation's first steps, and DFT finished it. No distortion of lower symmetry was looked for, except any that an order of spins or orbitals brings, so the crystal may be unstable against one.", "The hull is built from a list of measured and predicted phases of these elements, in the same method. Most of those were relaxed by a learned potential and then loosely by DFT, which in a few left the potential's cell as it was.", "In our tests the cohesive energies of 22 transition metals missed by 0.4 eV per atom on average, and a compound carries its elements' errors in proportion.", "The states at the Fermi level are averaged over about 0.1 eV.", "The formation energy is relative to hcp Y (ferromagnetic in r²SCAN, unlike the real metal; the moments lower that metal by about 40 meV per Y atom), ferromagnetic fcc Co (lower in r²SCAN than its usual form) and hcp Zn.", "Our list of phases has no other structure of this formula, so none was compared.", "r²SCAN puts the magnetic metals Cr, Fe and Co too low in energy beside many of their compounds, so one that has been made can seem unstable, most of all where that element is among its competing phases. In our tests, the formation energies of CoSb, Co₂P, Zr₂Co, HfCo₂, FeGe, FeSi and Cr₃Si lay about 0.1 to 0.2 eV per atom above measured ones, but those of Pt's alloys with Cr or Fe (CrPt₃, FePt, FePt₃ and Fe₃Pt) lay about as far below.", "r²SCAN can give a metal moments that are too large, or that the real one lacks, and can choose the wrong order."], "values": {"formation_energy_eV_per_atom": -0.181, "energy_above_hull_meV_per_atom": 55, "cohesive_energy_eV_per_atom": 4.01, "band_gap_eV": 0.0, "states_at_fermi_level_per_eV_per_atom": 0.56, "unenhanced_sommerfeld_coefficient_mJ_per_K2_per_mol_of_atoms": 1.33, "density_g_per_cm3": 6.44, "volume_Å3_per_atom": 18.62, "magnetic_order": "ferromagnetic", "kind_of_order_is_decided_in_this_method": true, "net_moment_μB_per_formula_unit": 2.09, "dimensions_of_bonding": 3, "is_polar": false, "nearest_neighbours_Å": {"Co–Co": 2.37, "Co–Zn": 2.52, "Y–Co": 2.95}, "neighbours": {"Y": "6 Co (2 at 2.95 and 4 at 3.00 Å), 4 Zn (2 at 2.98 and 2 at 3.44 Å) and 5 Y (1 at 3.37 and 4 at 3.43 Å)", "Co": "2 Co at 2.37 and 2.55 Å, 2 Zn at 2.52 Å and 6 Y (2 at 2.95 and 4 at 3.00 Å)", "Zn": "4 Co at 2.52 Å and 8 Y (4 at 2.98 and 4 at 3.44 Å) [distorted icosahedron]"}, "lowest_mixture_of_other_formulas": [{"formula": "Y4CoZn3", "space_group": "P4/mmm", "share_of_atoms": 0.533, "formation_energy_eV_per_atom": -0.322, "structure_is_from": "Alexandria"}, {"formula": "Y3Co8", "space_group": "Im-3m", "share_of_atoms": 0.44, "formation_energy_eV_per_atom": -0.14, "structure_is_by_analogy": true}, {"formula": "YCo", "space_group": "R-3m", "share_of_atoms": 0.027, "formation_energy_eV_per_atom": -0.116, "structure_is_from": "the Materials Project"}], "energy_above_that_mixture_meV_per_atom": 55}, "structure": {"cell": {"a": 4.35, "b": 4.923, "c": 8.695}, "sites": [["Y", "4i", 0, 0, 0.3062], ["Co", "4g", 0, 0.2591, 0], ["Zn", "2b", 0, 0.5, 0.5]], "relaxed_in": "r²SCAN", "before_relaxation": {"source": "a calculated one, made by putting other elements into a structure from the Materials Project or the Crystallography Open Database and relaxing it with the learned potential PET-OMat", "space_group": "Immm", "cell": {"a": 4.101, "b": 5.477, "c": 8.172}, "sites": [["Y", "4i", 0, 0, 0.2922], ["Co", "4g", 0, 0.2907, 0], ["Zn", "2b", 0, 0.5, 0.5]]}}, "run_times": {"relaxation_and_ground_state": ["r²SCAN single point, 11 runs: from 4 s (5 atoms, 320 k-points, light settings) to 57 s (10 atoms, 216 k-points, spin-polarised, light settings) on 4 vCPUs, summing to 4.0 min.", "r²SCAN single point, 7 runs (spin-polarised): from 8 s (10 atoms, 192 k-points, light settings) to 43 s (20 atoms, 240 k-points) on 16 vCPUs, summing to 1.8 min.", "r²SCAN relaxation, 4 runs: from 6 s (5 atoms, 432 k-points, spin-polarised, 3 steps) to 17 s (5 atoms, 576 k-points, spin-polarised, 11 steps) on 16 vCPUs, summing to 50 s.", "r²SCAN relaxation (20 atoms, 112 k-points, spin-polarised, 5 steps): 4 s on one H100 GPU.", "r²SCAN relaxation, 2 runs (5 atoms): 8 s (576 k-points, 3 steps) and 9 s (432 k-points, 8 steps) on 4 vCPUs.", "r²SCAN single point, 4 runs (spin-polarised, light settings): from 33 s (10 atoms, 160 k-points) to 2.1 min (10 atoms, 216 k-points) on 4 vCPUs, summing to 4.5 min.", "r²SCAN relaxation, 2 runs (10 atoms, 216 k-points, spin-polarised, 13 steps): 1.7 to 1.8 min each on 16 vCPUs (AMD EPYC).", "r²SCAN single point with band energies (5 atoms, 960 k-points, bands at 369 k-points, spin-polarised): 43 s on 4 vCPUs (Intel Xeon Platinum 8488C).", "Together these used 2.3 vCPU-hours and 4 s of an H100."]}}